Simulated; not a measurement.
{"formula": "(Cl3)(AsF6)", "space_group": "P2_1/c", "property": "orbital make-up of the electronic states", "method": {"name": "r²SCAN+rVV10, with Löwdin's projections of the states", "program": "our DFT code", "known_error": "In our tests on 61 crystals, our DFT code and VASP agreed within 0.05 eV on a centre and 1 point on a share nine times in ten, but another choice of orbitals often changes a share by 10 to 60% of itself, and typically moves a centre by 0.1 eV, or by 0.3 for an early metal's d and 0.7 for a metal's p."}, "notes": ["Our DFT code projects the states on free atoms' orbitals, made orthogonal by Löwdin's method, and our own script averages over energy, so counts and shares are approximate.", "A shell's centre is the mean energy of the middle 80% of its filled states, over all its element's atoms, and its marks are the means around their 10% and 90% points. Its count includes its share of the bonds, so a formally empty shell has one too.", "What a shell has below the lowest energy that is counted, as in the 2s bands of N, O and F, is left out, so its count can be short.", "Energies are from the valence-band top, and states are counted down to −12 eV, or −17 for As 4s. A shell may have gaps between its marks, so its centre is a mean and needn't be a level. Weight in a distant band can pull a mark far out, and the centre too.", "The shares of the highest filled and the lowest empty state are means over any states that are degenerate with them. Those within 0.3 eV can differ, since a flatter band nearby can outweigh that state.", "The rest of the states lies in shells that aren't named, such as most elements' outer s, or in no orbital, as between the atoms.", "The remaining notes are on the crystal's structure and ground state.", "In a crystal of molecules, the gap in r²SCAN+rVV10 was typically 35 to 45% narrower than by G₀W₀ in our tests."], "caution": "The crystal's structure or ground state is in some doubt; see the notes after the results.", "structure": {"cell": {"a": 7.02, "b": 10.661, "c": 11.118, "beta": 125.1}, "sites": [["As", "4e", 0.1383, 0.213, 0.3217], ["Cl", "4e", 0.2469, 0.5921, 0.5576], ["Cl", "4e", 0.301, 0.535, 0.1646], ["Cl", "4e", 0.4317, 0.5792, 0.7762], ["F", "4e", 0.0089, 0.5813, 0.2896], ["F", "4e", -0.0166, 0.6789, 0.0808], ["F", "4e", 0.103, 0.6953, 0.7992], ["F", "4e", 0.2821, 0.1607, 0.9348], ["F", "4e", 0.2562, 0.2608, 0.7241], ["F", "4e", 0.3718, 0.1149, 0.4425]], "relaxed_in": "r²SCAN+rVV10", "starting_structure": "a calculated one from the Materials Cloud three-dimensional crystals database, as copied in the data set Massive Atomic Diversity"}, "values": {"filled_shells": {"As 4s": {"electrons_per_atom": 0.6, "centre_eV": -9.6, "lower_mark_eV": -9.7, "upper_mark_eV": -9.5}, "As 4p": {"electrons_per_atom": 0.9, "centre_eV": -5.75, "lower_mark_eV": -6.2, "upper_mark_eV": -4.9}, "Cl 3p": {"electrons_per_atom": 4.5, "centre_eV": -2.84, "lower_mark_eV": -6.5, "upper_mark_eV": -0.4}, "F 2p": {"electrons_per_atom": 5.5, "centre_eV": -2.98, "lower_mark_eV": -6.0, "upper_mark_eV": -1.5}}, "shares_within_0.3_eV_of_the_valence_band_top_percent": {"Cl 3p": 96, "F 2p": 4}, "shares_within_0.3_eV_of_the_conduction_band_bottom_percent": {"Cl 3p": 85, "F 2p": 4, "the rest": 10}, "shares_of_the_highest_filled_state_percent": {"Cl 3p": 96, "F 2p": 3}, "shares_of_the_lowest_empty_state_percent": {"Cl 3p": 84, "F 2p": 4, "As 4s": 1, "the rest": 10}}, "ground_state": {"method": "r²SCAN+rVV10", "program": "our DFT code", "energy_above_hull_meV_per_atom": 0, "magnetic_order": "none"}, "notes_on_the_results": {"notes": ["The remaining notes are on the crystal's structure and ground state.", "The crystal's relaxation moved far from the starting structure."]}, "run_times": {"this_property": ["Our DFT code, r²SCAN+rVV10 single point with density of states (40 atoms, 36 k-points, 288-point k-mesh for the density of states): 65 s on 16 vCPUs (AMD EPYC)."]}}